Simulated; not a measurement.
{"formula": "K3NpZr2Te6", "space_group": "P-1", "property": "electric field gradients and quadrupole couplings", "method": {"name": "r²SCAN+rVV10", "program": "dft", "known_error": "In our tests on 74 crystals, none a known magnet or with a U, 83 quadrupole couplings lay typically 10% from the measured ones, but small ones can be far off, and in four salts with nearly degenerate d orbitals Fe's Mössbauer splittings were mostly 1.6 to 3 times too large."}, "notes": ["The gradients are for atoms at rest. Vzz is the tensor's principal value of largest size. A coupling is the size of eQVzz/h, for the isotope's tabulated quadrupole moment Q (Stone, IAEA, INDC(NDS)-0833, 2021). A site's number counts its element's sites in the structure's order.", "Spin–orbit coupling is left out, which can move the gradients at and beside Np and Te. In our tests it moved some heavy elements' by next to nothing, and Bi's in Bi₂Se₃ by over half.", "The gradients are those of the magnetic state, whose order, uneven filling of the orbitals or slight distortion can give a site a gradient or an asymmetry that the structure's symmetry forbids. Where it makes a site's atoms differ, the largest is given. An NQR line leaves out the hyperfine field of that order, which would split it.", "The remaining notes are on the crystal's structure and ground state.", "A partly filled 5f shell has several states in r²SCAN, and a calculation can end in one that is up to 0.1 eV per atom above the lowest, with another gap and another ranking of the magnetic orders. In our tests, r²SCAN's volumes for metals with moments on uranium, plutonium or americium ran from 6% too small to 15% too large. An order of the 5f electrons can distort a crystal far more here than it really does: in our tests it strained a cubic one by 3.5%.", "The ground state's moments on neptunium are the spins alone, without the orbital moments that spin–orbit coupling brings. The real moments on neptunium, and their order, may be quite different, and in many such metals they vanish.", "DFT can miss strong correlation in the 5f bands of neptunium, so the real states at the Fermi level may be quite different.", "r²SCAN+rVV10 can give a metal moments that are too large, or that the real one lacks, and can choose the wrong order."], "caution": "Some of these results are doubtful; see the notes after them.", "structure": {"cell": {"a": 7.431, "b": 7.433, "c": 8.577, "alpha": 82.31, "beta": 72.76, "gamma": 61.02}, "sites": [["K", "1a", 0, 0, 0], ["K", "2i", 0.3473, 0.3175, 0.0016], ["Np", "1f", 0.5, 0, 0.5], ["Zr", "2i", 0.1568, 0.653, 0.4988], ["Te", "2i", 0.082, 0.3461, 0.7185], ["Te", "2i", 0.2167, 0, 0.2964], ["Te", "2i", 0.4289, 0.6499, 0.7065]], "relaxed_in": "r²SCAN+rVV10", "starting_structure": "a calculated one from the Alexandria database"}, "values": {"sites": {"K1": {"Vzz_1e21_V_per_m2": -1.33, "asymmetry": 0.08, "Vzz_axis": "along c", "isotope": "39K", "quadrupole_coupling_size_MHz": 1.94, "highest_NQR_line_MHz": 0.971}, "K2": {"Vzz_1e21_V_per_m2": -1.15, "asymmetry": 0.29, "Vzz_axis": "at 45° to its shortest bond (to Te)", "isotope": "39K", "quadrupole_coupling_size_MHz": 1.68, "highest_NQR_line_MHz": 0.853}, "Np": {"Vzz_1e21_V_per_m2": null}, "Zr": {"Vzz_1e21_V_per_m2": -2.57, "asymmetry": 0.04, "isotope": "91Zr", "quadrupole_coupling_size_MHz": 10.9, "highest_NQR_line_MHz": 3.28}, "Te1": {"Vzz_1e21_V_per_m2": -3.67, "asymmetry": 0.24}, "Te2": {"Vzz_1e21_V_per_m2": -8.01, "asymmetry": 0.56}, "Te3": {"Vzz_1e21_V_per_m2": -7.6, "asymmetry": 0.57}}}, "ground_state": {"method": "r²SCAN+rVV10", "program": "dft", "energy_above_hull_meV_per_atom": 24, "magnetic_order": "ferromagnetic", "kind_of_order_is_decided_in_this_method": false}, "notes_on_the_results": {"notes": ["In 10²¹ V/m², Vzz comes out as +6.24 (asymmetry 0.81) at Np. That isn't given as a value, since the f shell may be partly filled, and this calculation can't be relied on for which of its orbitals are filled.", "At Zr, Te1, Te2 and Te3, a coarser mesh of k-points may change the gradient by up to a quarter, or by 0.04 × 10²¹ V/m² where it is small.", "Where the asymmetry is near 1, Vzz's sign and axis say little.", "The remaining notes are on the crystal's structure and ground state.", "The crystal's relaxation began in space group C2/m with 12 atoms in the primitive cell, and didn't keep that symmetry.", "The magnetic order is undecided, since an order that lay near or below parallel spins in rougher runs has no final run on this structure."]}, "run_times": {"this_property": ["r²SCAN+rVV10 single point with electric field gradients, 2 runs (24 atoms, spin-polarised): 15 min (120 k-points) and 27 min (240 k-points) on 16 vCPUs (Intel Xeon)."]}}